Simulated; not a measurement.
{"formula": "Ag3CuI4", "space_group": "I-42m", "property": "relaxed structure and formation energy", "method": {"name": "r²SCAN+rVV10", "program": "our DFT code"}, "notes": ["A learned potential took the relaxation's first steps, and DFT finished it. No distortion of lower symmetry was looked for, except any that an order of spins or orbitals brings, so the crystal may be unstable against one.", "The values with spin–orbit coupling rest on a further run, with no atom moved. All the others leave it out. In our tests on six compounds, our DFT code and VASP differed by 0.01 eV per atom on average in the coupling's effect on the formation energy.", "The hull is built from a list of measured and predicted phases of these elements, in the same method. Most of those were relaxed by a learned potential and then loosely by DFT, which in a few left the potential's cell as it was.", "In our tests the cohesive energies of 22 transition metals missed by 0.4 eV per atom on average, and a compound carries its elements' errors in proportion.", "A label such as Ag1 counts that element's sites, in the structure's order.", "The formation energy is relative to fcc Ag, fcc Cu and solid I₂.", "Our list of phases has no other structure of this formula, so none was compared.", "r²SCAN binds monovalent Cu in halides too weakly against divalent Cu and the metal, by 0.3 to 0.5 eV for each Cu atom in our tests against measurement. So it makes the real CuCl, CuBr and CuI unstable, and halides with less Cu too stable.", "r²SCAN+rVV10 puts Cu's and Ag's filled d levels too high, so such a compound's gap is typically 1 to 2 eV too narrow, and can close.", "With spin–orbit coupling a gap in r²SCAN+rVV10 is usually too narrow, so it needn't be nearer the real one than the gap without."], "structure": {"cell": {"a": 6.388, "c": 12.708}, "sites": [["Ag", "2a", 0, 0, 0], ["Ag", "4d", 0, 0.5, 0.25], ["Cu", "2b", 0, 0, 0.5], ["I", "8i", 0.2344, 0.2344, 0.382]], "relaxed_in": "r²SCAN+rVV10", "before_relaxation": {"source": "a calculated one from the Alexandria database", "space_group": "I-42m", "cell": {"a": 6.508, "c": 12.925}, "sites": [["Ag", "2a", 0, 0, 0], ["Ag", "4d", 0, 0.5, 0.25], ["Cu", "2b", 0, 0, 0.5], ["I", "8i", 0.2343, 0.2343, 0.3821]]}}, "values": {"formation_energy_eV_per_atom": -0.224, "energy_above_hull_meV_per_atom": 26, "cohesive_energy_eV_per_atom": 2.66, "band_gap_eV": 1.51, "gap_is_direct": true, "least_direct_gap_eV": 1.51, "density_g_per_cm3": 5.73, "volume_Å3_per_atom": 32.42, "magnetic_order": "none", "formation_energy_with_spin_orbit_eV_per_atom": -0.209, "band_gap_with_spin_orbit_eV": 1.34, "least_direct_gap_with_spin_orbit_eV": 1.34, "dimensions_of_bonding": 3, "is_polar": false, "nearest_neighbours_Å": {"Cu–I": 2.59, "Ag–I": 2.82}, "neighbours": {"Ag1": "4 I at 2.83 Å [AgI₄ tetrahedron, angles 106 to 116°]", "Ag2": "4 I at 2.82 Å [AgI₄ tetrahedron]", "Cu": "4 I at 2.59 Å [CuI₄ tetrahedron]", "I": "1 Cu at 2.59 Å and 3 Ag (2 at 2.82 and 1 at 2.83 Å)"}, "lowest_mixture_of_other_formulas": [{"formula": "AgI", "space_group": "P6_3mc", "share_of_atoms": 0.75, "formation_energy_eV_per_atom": -0.269, "structure_is_from": "the Materials Project"}, {"formula": "Cu4I5", "space_group": "I-4", "share_of_atoms": 0.225, "formation_energy_eV_per_atom": -0.215, "structure_is_from": "OQMD"}, {"formula": "Cu", "share_of_atoms": 0.025}], "energy_above_that_mixture_meV_per_atom": 26}, "notes_on_the_results": {"notes": ["Through its 4 I, each Ag shares corners with 8 Ag (Ag–I–Ag 106 to 107°) and 4 Cu. Through its 4 I, Cu shares corners with 12 Ag.", "The relaxed crystal is itself among the listed phases, one from Alexandria.", "No moments survive from a start with parallel spins.", "The band gap is direct, at Γ."], "on_the_method": {"known_error": "On compounds with a large volume per atom in our tests, it missed measured formation enthalpies by 0.06 eV per atom and volumes by 1.7% on average. Its competing phases and elements may have used any of our builds. Put on one zero, their energies agreed within 0.13 meV per atom in nine of ten, but about one magnetic run in fifty ended in another state."}}, "run_times": {"relaxation_and_ground_state": ["The learned potential PET-MAD, first guess at the structure, which DFT may not use (8 atoms): 12 s on 4 vCPUs (AMD EPYC).", "Our DFT code, r²SCAN+rVV10 single point, 3 runs (8 atoms): from 8 s (3×3×3 k-mesh) to 18 s (32 k-points, spin-polarised) on 4 vCPUs (Intel Xeon), summing to 39 s.", "Our DFT code, r²SCAN+rVV10 relaxation (8 atoms, 32 k-points, 5 steps): 25 s on 4 vCPUs (Intel Xeon).", "Our DFT code, r²SCAN+rVV10 single point with band energies, 2 runs (8 atoms, 32 k-points): 9 s (bands at 3 k-points) and 30 s (bands at 39 k-points) on 4 vCPUs (Intel Xeon).", "Our DFT code, r²SCAN+rVV10+SOC single point with band energies, 2 runs (8 atoms, 3×3×3 k-mesh): 10 s (with a search for the band edges over many further k-points) and 15 s (bands at 8 k-points) on 16 vCPUs (Intel Xeon).", "Together these used 14 vCPU-minutes."]}}